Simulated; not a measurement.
{"formula": "As2Te3", "space_group": "C2/m", "property": "a dopant's or impurity's charge states, levels and formation energy", "of": {"defect": "Cr on As's site", "site": ["As", "4i", 0.2951, 0, 0.8586]}, "series": ["Guests on As's site in As2Te3 (C2/m)", "Cr on As's site in different crystals"], "results": {"r²SCAN+rVV10": {"method": {"name": "r²SCAN+rVV10 supercell at one k-point, searched from several starting structures in PBEsol, corrected for its size, and set against HSE06's band edges, with the energies of the states that are stable or nearly so from a larger supercell of 100 atoms at four k-points", "program": "VASP 6.6.1 for the supercells and the alignment of the band edges, and our DFT code for the host's permittivities, gap in HSE06 and competing phases, with our own scripts for the search, the relaxations and the size correction", "known_error": "As it's run here, against 45 measured levels of 3d metals on a site (19 in Si or Ge), this method was 0.21 eV off on average, or 17% of the gap (101% at worst), and mostly too high, where guessing mid-gap is 24% off. Any that it didn't find in the gap (8) count as at its edge. That missed our pass mark, since it often mistook the change from one guest to another. As it's run here, 30 levels of 3d metals were 0.19 eV from measured ones on average, or 22% of their mean depth, and mostly too high. Any that it didn't find in the gap (1) count as at its edge. For impurities of all sorts it missed our pass mark in Ge, since it lacked over a fifth of the levels and it often mistook the change from one guest to another: 29 levels were 24% of the gap off on average, and mostly too high. The tests of the method as it's run here weren't blind: the calculation, and our rules for which values count, were refined after results on those cases had been seen, though nothing was fitted to them. With earlier builds and no larger supercell, a blind test passed our mark on 28 levels of Ti to Cu, nearly all in tetrahedral semiconductors, whose depths were 0.18 eV from measured ones on average (21% of the mean depth), though both in gaps of over 3.5 eV were 0.8 eV too high. Formation energies were checked only for 8 interstitial 3d metals in Si, and were 0.43 eV (16%) from measured ones on average, and mostly too low.", "formation_energies": "They are VASP's, all lowered by 0.01 eV, which is our DFT code's difference from it on single points at a charge of 0, each with its own elements. That is because VASP's PAW files here are lighter."}, "values": {"stable_charges": [0], "further_charges_may_be_stable": true, "transition_levels": [], "formation_energy_with_fermi_level_at_valence_band_top_eV": {"0": -0.02, "-2": 2.49}, "formation_energy_with_fermi_level_in_mid_gap_eV": -0.02, "growth_for_these_energies": {"favours_the_defect": "most", "chemical_potentials_from_elements_at_0_K_eV": {"Cr": -1.18, "As": 0.0}, "in_equilibrium_with": ["solid CrAsTe₃ from our own calculations"]}, "unpaired_electrons": {"0": 3}}, "bader_charges": {"method": "Bader's partition of r²SCAN+rVV10's density in our DFT code, on VASP's structures and spins, in units of e. They are usually much smaller than formal charges.", "by_the_cell's_charge": {"0": {"guest": 1.0, "atom_that_it_replaces": 0.23, "nearest_neighbours": [{"element": "Te", "count": 6, "mean_charge": -0.26, "in_the_perfect_crystal": -0.12}]}}}, "second_code": {"method": "Our DFT code repeated the stable states in r²SCAN+rVV10 as single points on VASP's structures and spins, with its own PAW files and its own energies of the elements. It then searched each for a lower electronic state, with the spin free and the atoms held. The structures, the band edges, any change in a larger supercell and any hydrogen-like estimate are taken from the first calculation, so those aren't checked.", "formation_energy_from_the_elements_in_mid_gap": {"VASP_eV": -1.19, "dft_eV": -1.2, "difference_as_percent": -0.9}, "search_by_charge": {"0": "It found no state more than 0.05 eV lower."}}}, "HSE06": {"method": {"name": "HSE06 supercell at one k-point, with the atoms relaxed from where r²SCAN+rVV10 left them after a search in PBEsol, and also from where the other hybrid did, and corrected for its size, with r²SCAN+rVV10's changes of energy in a larger supercell of 100 atoms at four k-points", "program": "Our DFT code, after the semilocal runs in VASP 6.6.1, with our own scripts for the search, the relaxations and the size correction", "known_error": "As it's run here, against 45 measured levels of 3d metals on a site (19 in Si or Ge), this method was 0.18 eV off on average, or 16% of the gap (101% at worst), where guessing mid-gap is 24% off. Any that it didn't find in the gap (7) count as at its edge. That missed our pass mark, since it often mistook the change from one guest to another. As it's run here, 30 levels of 3d metals were 0.18 eV from measured ones on average, or 21% of their mean depth. Any that it didn't find in the gap (5) count as at its edge. For impurities of all sorts it missed our pass mark in Ge, since it lacked over a fifth of the levels and it often mistook the change from one guest to another: 30 levels were 24% of the gap off on average, and mostly too high. The tests of the method as it's run here weren't blind: the calculation, and our rules for which values count, were refined after results on those cases had been seen, though nothing was fitted to them."}, "values": {"host_band_gap_eV": 0.73, "stable_charges": [0], "transition_levels": []}}, "DD-RSH-CAM": {"method": {"name": "DD-RSH-CAM supercell at one k-point, with the atoms relaxed from where r²SCAN+rVV10 left them after a search in PBEsol, and also from where the other hybrid did, and corrected for its size, with r²SCAN+rVV10's changes of energy in a larger supercell of 100 atoms at four k-points", "program": "Our DFT code, after the semilocal runs in VASP 6.6.1, with our own scripts for the search, the relaxations and the size correction", "known_error": "As it's run here, against 42 measured levels of 3d metals on a site (19 in Si or Ge), this method was 0.23 eV off on average, or 19% of the gap (89% at worst), where guessing mid-gap is 24% off. Any that it didn't find in the gap (7) count as at its edge. That missed our pass mark, since it often mistook the change from one guest to another. It gave no value for 3 more. As it's run here, 27 levels of 3d metals were 0.44 eV from measured ones on average, or 51% of their mean depth. We count that as a miss. Any that it didn't find in the gap (7) count as at its edge. It gave no value for 3 more, which may be the harder ones. For impurities of all sorts it missed our pass mark in Ge, since it lacked over a fifth of the levels and it often mistook the change from one guest to another: 30 levels were 23% of the gap off on average, and mostly too high. The tests of the method as it's run here weren't blind: the calculation, and our rules for which values count, were refined after results on those cases had been seen, though nothing was fitted to them."}, "values": {"host_band_gap_eV": 0.61, "stable_charges": [0, -1], "transition_levels": [{"charges": "0/-1", "above_valence_band_eV": 0.54, "below_conduction_band_eV": 0.07}]}}}, "formation_energy_from_the_elements_in_mid_gap": {"about": "The guest comes from its element at 0 K, and any atom that it replaces returns to its own, so no compound limits their chemical potentials. The Fermi level is in the middle of HSE06's gap, and each method has its own lowest charge there. The elements have r²SCAN's structures and magnetic orders in each method, but for weak moments and moves worth under 0.05 eV, and any change that r²SCAN found in a larger supercell is added in each. Unless it's noted otherwise, the r²SCAN and rev-vdW-DF2 values are VASP's, shifted by our DFT code's difference from it on single points in r²SCAN. The HSE06 value comes from the same code and supercells as its levels, with no dispersion forces. The rev-vdW-DF2 value comes from single points in VASP on r²SCAN's structures and spins, at each charge within 0.5 eV of the lowest in r²SCAN. HSE06's and rev-vdW-DF2's formation energies haven't been checked against measurements. HSE06's value rests on elemental Cr, and a hybrid is poorly suited to a magnetic metal.", "r²SCAN+rVV10": {"program": "VASP, shifted towards our DFT code", "charge": 0, "energy_eV": -1.2}, "HSE06": {"program": "our DFT code", "charge": 0, "energy_eV": -1.51, "by_charge_with_fermi_level_at_valence_band_top_eV": {"0": -1.51}}, "rev-vdW-DF2": {"program": "VASP, shifted towards our DFT code", "charge": 0, "energy_eV": -0.54}, "agreement": {"on_the_sign": "they agree", "spread_eV": 0.97, "spread_as_percent_of_the_mean_size": 90}}, "explaining_quantities": {"about": "These are for the first supercell, and the charges that came out stable, except those whose energy is only an estimate. Each functional relaxes from the last one's structure, and stops once it's predicted to gain under 8 meV more (16 in r²SCAN, after its first step), so distances may be a few hundredths of an Å off its own minimum, or still the last one's. One k-point can split bonds that should be equal, by as much as 6% for a soft centre in a narrow gap, and so a splitting of that size doesn't show a real distortion. A guest's move off its site may be false too. Orbitals are Kohn–Sham ones at the supercell's one k-point, which misses the band edges, and count from that functional's own valence-band top with no correction for the cell's charge, so they aren't transition levels. The nearest atoms needn't all be bonded.", "host_band_edges_on_r²SCAN+rVV10's_structure_with_the_mean_potentials_aligned": {"r²SCAN+rVV10": {"valence_band_top_eV": 0.0, "conduction_band_bottom_eV": 0.52}, "HSE06": {"valence_band_top_eV": -0.15, "conduction_band_bottom_eV": 0.61}}, "host_static_permittivity_in_r²SCAN_principal_values": [21.2, 119.8, 139.8], "r²SCAN+rVV10": {"moments_and_shares": "within VASP's atomic spheres", "nearest_atoms_of_the_replaced_atom_Å": {"Te": [2.83, 2.83, 2.92, 2.92, 3.0]}, "by_charge": {"0": {"nearest_atoms_Å": {"Te": [2.77, 2.77, 2.78, 2.78]}, "guest_off_its_site_Å": 0.12, "largest_move_of_a_host_atom_Å": 0.28, "the_cell's_moment_μB": 3, "moment_on_the_guest_μB": 2.87, "highest_filled_orbital": {"eV": -0.11, "percent_on_the_guest": 3}, "lowest_empty_orbital": {"eV": 0.65, "percent_on_the_guest": 1}}}}, "HSE06": {"moments_and_shares": "Hirshfeld's and Voronoi's, in our DFT code", "nearest_atoms_of_the_replaced_atom_Å": {"Te": [2.82, 2.82, 2.91, 2.92, 2.99]}, "by_charge": {"0": {"nearest_atoms_Å": {"Te": [2.71, 2.78, 2.78, 2.79, 2.79]}, "guest_off_its_site_Å": 0.13, "largest_move_of_a_host_atom_Å": 0.35, "the_cell's_moment_μB": 3, "moment_on_the_guest_μB": 3.26, "highest_filled_orbital": {"eV": -0.15, "percent_on_the_guest": 1}, "lowest_empty_orbital": {"eV": 0.94, "percent_on_the_guest": 1}}}}, "DD-RSH-CAM": {"moments_and_shares": "Hirshfeld's and Voronoi's, in our DFT code", "nearest_atoms_of_the_replaced_atom_Å": {"Te": [2.72, 2.82, 2.82, 2.93, 2.93, 2.99]}, "by_charge": {"0": {"nearest_atoms_Å": {"Te": [2.75, 2.83, 2.83, 2.85, 2.85]}, "guest_off_its_site_Å": 0.18, "largest_move_of_a_host_atom_Å": 0.46, "the_cell's_moment_μB": 3, "moment_on_the_guest_μB": 3.46, "highest_filled_orbital": {"eV": -0.17, "percent_on_the_guest": 1}, "lowest_empty_orbital": {"eV": 0.87, "percent_on_the_guest": 0}}, "-1": {"nearest_atoms_Å": {"Te": [2.75, 2.89, 2.91, 2.94, 2.96]}, "guest_off_its_site_Å": 0.09, "largest_move_of_a_host_atom_Å": 0.35, "the_cell's_moment_μB": 4, "moment_on_the_guest_μB": 3.8, "highest_filled_orbital": {"eV": 0.18, "percent_on_the_guest": 16}, "lowest_empty_orbital": {"eV": 0.91, "percent_on_the_guest": 0}}}}}, "structure": {"host": {"relaxed_in": "r²SCAN+rVV10", "relaxed_by": "our DFT code", "cell": {"a": 14.613, "b": 4.022, "c": 9.989, "beta": 94.73}, "sites": [["As", "4i", 0.1175, 0, 0.4386], ["As", "4i", 0.2951, 0, 0.8586], ["Te", "4i", 0.1283, 0, 0.9679], ["Te", "4i", 0.2785, 0, 0.3361], ["Te", "4i", 0.4653, 0, 0.7121]], "starting_structure": "a measured one from the Crystallography Open Database"}, "defect_in_r²SCAN+rVV10": {"supercell_vectors_Å": [[-0.856, 0.0, 9.952], [7.307, -10.054, 0.024], [7.307, 10.054, 0.024]], "the_16_nearest_atoms_from_the_guest_by_charge_Å": {"0": [["Te", -2.42, 0.0, 1.2], ["Te", 2.4, 0.0, -1.31], ["Te", -0.84, -1.95, -1.78], ["Te", -0.85, 1.94, -1.78], ["Te", 0.92, 1.94, 1.77], ["Te", 0.92, -1.94, 1.77], ["As", 1.56, -2.11, -2.83], ["As", 1.55, 2.1, -2.84], ["As", -1.56, 1.99, 2.93], ["As", -1.57, -2.0, 2.92], ["As", -0.03, 4.07, 0.12], ["As", -0.02, -4.07, 0.13], ["As", -2.44, 0.0, -4.21], ["Te", -2.55, 4.0, 1.16], ["Te", -2.55, -4.02, 1.16], ["Te", 2.65, 4.0, -1.26]]}}}, "notes": {"on all the methods": ["Charges from +3 to −3 were calculated, in a supercell of 50 atoms whose images lie 10.0 Å apart. There, at one mean-value k-point, away from Γ, VASP relaxed 125 defect structures with PBEsol, and then, with r²SCAN+rVV10, the best at each charge that the defect held. A relaxation stops, often at its first step in the second functional, once it is predicted to gain under 4 meV more in the first or 8 meV in the second (16 after its first step), and that gain is counted. One that runs out of steps may have up to 50 meV left. The size correction (after Kumagai and Oba) uses a static permittivity of 21 to 140 by axis. Of the structures in PBEsol, 4 began from random distortions on the reported site, at a charge of 0. Where PBEsol left other forms near the best there, the lowest few were relaxed in r²SCAN+rVV10 too. Last, three in PBEsol began from the best structure of a nearby charge. That stage found no clearly lower state that is counted. Each of two sites of As had its own search through the charges. The numbers here are for the site As2, on which the defect costs least in r²SCAN+rVV10, to within 0.05 eV, at a charge of 0.", "The levels on the other site are only for information, and are from r²SCAN+rVV10's energies in the first supercell, counted from HSE06's valence-band top. On As1 it costs 0.88 eV more in mid-gap, and has (0/−1) at 0.58 eV; (−1/−4) at 0.76 eV.", "Only the nearest neighbours are listed, so longer bonds may be left out.", "An element's sites are numbered in the order in which the structure lists them.", "Every value leaves out spin–orbit coupling, which in r²SCAN+rVV10 narrows the host's gap by 0.14 eV (26%).", "The host was relaxed with its symmetry kept. On a coarser k-mesh that both codes took, VASP's gap with the supercell's PAW files differs from our DFT code's in HSE06 by −0.042 eV (−5.5%), and in DD-RSH-CAM by −0.019 eV (−3.1%). The conduction-band bottom is set by our DFT code's gap, so depths below it from VASP's cells would change by as much against VASP's own.", "DD-RSH-CAM's share of exact exchange comes from the electronic permittivity in r²SCAN, and wasn't made self-consistent. Fitted to the screening in the random-phase approximation on r²SCAN's bands, its inverse range is 1.20 Å⁻¹.", "The search can still miss a lower structure. In 91 settled defects of a random sample, twelve further random starting structures at each charge that they held lowered the least energy at some Fermi level by over 0.1 eV in 11, in r²SCAN's first supercell. The median of those falls was 0.4 eV (17% of the gap), and the largest 1.9 eV. Counting unstable charges too, 27 of 424 states fell by over 0.1 eV. This record's values include no such further random structures.", "To scale any error here, 0.1 eV is 13% of this crystal's gap in HSE06. The tests and other runs of ours that the methods' notes cite mostly used earlier builds of the programs."], "on r²SCAN+rVV10": ["At a charge of −2, HSE06's search found another spin lower, by up to 0.24 eV. That may not have been run or counted in r²SCAN, so its energy there may be too high, and a level wrong or missing.", "Aligned by the mean electrostatic potential, HSE06's valence-band top lies 0.15 eV below r²SCAN+rVV10's, and its conduction-band bottom 0.09 eV above r²SCAN+rVV10's, whose gap is 0.52 eV with the supercell's settings. Unless it is said below, a deep level stays put while those edges move, so its depth changes by that edge's shift.", "With r²SCAN+rVV10, VASP also relaxed the states that are stable or nearly so in a larger supercell, of 100 atoms whose images lie 14.6 Å apart, and corrected them likewise. That changed their energies by +0.17 eV at 0. In that cell they and the perfect crystal were last relaxed with four k-points in place of one, which by itself changed their energies by up to 0.01 eV. The results include those changes, while the structures are the first cell's. Any other charge takes the change of the nearest one that was repeated. Counting from the valence-band top, the first cell alone gave no level in the gap. A still larger cell might move the formation energy by up to as much again, either way.", "The defect is neutral at every Fermi level, with no level in the gap. No positive state was found to be stable in the gap (though the crossing (+3/0) lies only 0.40 eV inside the valence band). No negative state was found to be stable in the gap (though the crossing (0/−2) lies only 0.49 eV inside the conduction band).", "At a charge of 0, with three unpaired electrons and 83% of the atoms' spin on one Cr, it has 6 Te at 2.70 to 2.78 Å, where As had 6 Te at 2.75 to 2.99 Å.", "At a charge of +3 at least one starting structure didn't settle, or moved atoms too far out for this cell, and is left out. Where Cr has a partly filled d or f shell, its levels are less sure, since r²SCAN misplaces such a shell. At a charge of +3 a state with two unpaired electrons lay lowest in PBEsol, but had some of its charge in a band. So the one that was kept, with no unpaired electrons, may be an excited state, and that charge more stable than it seems.", "No formation energy is given at a charge of +3, +1 or −3, where the spin that lay lowest in PBEsol had some of its charge in a band, so that the one that was kept may be an excited state.", "When neutral it costs about nothing, so it mixes freely with the host.", "At a charge of −2, where it isn't stable, the last carriers may be the band's own, which only so small a cell holds near the defect.", "The chemical potentials rest on energies at 0 K in r²SCAN+rVV10, by our DFT code, of the elements, the host and any competing phases, each relaxed within its symmetry and searched for lower magnetic states in small cells. Those phases were picked from lists of known and predicted crystals by earlier calculations and learned potentials' estimates, so one may have been missed. Unmeasured cells that seem to be only the host with a little of the guest weren't counted.", "The formation energy depends only on the difference between the two chemical potentials, and other pairs may give the same.", "The potentials depend on a compound of which our lists have no measured structure. If it isn't really so stable, the defect would usually cost less."], "on HSE06": ["Our DFT code then relaxed the perfect cell and twelve of the defect's structures in HSE06, on the same lattice but without dispersion forces. The perfect cell's atoms moved by up to 0.03 Å, which gained 0.08 eV, and the defect's structures were given the same moves beforehand. The valence-band top and the gap of 0.73 eV are HSE06's by our DFT code for the crystal's own cell, whose atoms were relaxed likewise, but on a k-mesh and with its symmetry kept. That narrowed the gap by 0.03 eV.", "At each structure's end our DFT code searched for a lower electronic state, with the net spin free. The atoms were held in that search, so it can miss a state that is lower only once they have moved. At a charge of +1 it found a state 2.02 eV lower, with a net moment of 2.0 μB, which isn't counted, since a carrier is in a band or a wide orbital there, which gains too much by exchange with itself in so small a cell. At a charge of −1 the state that counts is that search's, with two unpaired electrons, and lies 2.48 eV below the state with no net spin from which the search began, which is part of its gain on relaxing. At a charge of −2 the state that counts is that search's, with three unpaired electrons, and lies 0.24 eV below the state with one unpaired electron from which the search began, which is part of its gain on relaxing. At a charge of −3 it found a state 0.77 eV lower, with a net moment of 2.0 μB, which isn't counted, since a carrier is in a band or a wide orbital there, which gains too much by exchange with itself in so small a cell.", "At a charge of 0 the defect was also relaxed from the structure and spin that it has in DD-RSH-CAM, which gave no clearly lower state that it holds tightly. At a charge of −1 the defect was also relaxed from the structure and spin that it has in DD-RSH-CAM, which gave no clearly lower state that it holds tightly.", "With r²SCAN+rVV10, VASP also relaxed the states that are stable or nearly so in a larger supercell, of 100 atoms whose images lie 14.6 Å apart, and corrected them likewise. That changed their energies by +0.17 eV at 0. In that cell they and the perfect crystal were last relaxed with four k-points in place of one, which by itself changed their energies by up to 0.01 eV. HSE06 wasn't run in that cell, and its energies at those charges are given the same changes. Any other charge takes the change of the nearest one that was repeated.", "The defect is neutral at every Fermi level, with no level found in the gap. No positive state was found to be stable in the gap. No negative state was found to be stable in the gap (though the crossing (0/−2) lies only 0.04 eV inside the conduction band).", "Counting from the valence-band top, the study from r²SCAN+rVV10's energies, in HSE06's gap of 0.76 eV on r²SCAN's structure, has no level in the gap.", "At a charge of 0, with three unpaired electrons and 84% of the atoms' spin on one Cr, it has 6 Te at 2.70 to 2.79 Å, where As had 6 Te at 2.72 to 2.98 Å.", "In HSE06 some of the charge is in a band at a charge of +3, so that state is left out.", "The defect's own relaxation in HSE06 gained 0.07 eV at +1, 0.05 eV at 0, 2.64 eV at −1, 1.00 eV at −2 and 0.08 eV at −3.", "At a charge of +3 at least one starting structure didn't settle, or moved atoms too far out for this cell, and is left out. Where Cr has a partly filled d or f shell, its levels are less sure, since its starting structures and spins come from semilocal functionals, and a hybrid too can misplace such a shell."], "on DD-RSH-CAM": ["Our DFT code then relaxed the perfect cell and eleven of the defect's structures in DD-RSH-CAM, on the same lattice but without dispersion forces. The perfect cell's atoms moved by up to 0.02 Å, which gained 0.01 eV, and the defect's structures were given the same moves beforehand. The valence-band top and the gap of 0.60 eV are DD-RSH-CAM's by our DFT code for the crystal's own cell, whose atoms were relaxed likewise, but on a k-mesh and with its symmetry kept. That hardly changed the gap. DD-RSH-CAM's share of exact exchange falls from 100% at short range to 3% at long range, which is the inverse of the crystal's electronic permittivity, and is half way between at 0.4 Å.", "At each structure's end our DFT code searched for a lower electronic state, with the net spin free. The atoms were held in that search, so it can miss a state that is lower only once they have moved. At a charge of +1 it found a state 3.00 eV lower, with a net moment of 2.0 μB, which isn't counted, since a carrier is in a band or a wide orbital there, which gains too much by exchange with itself in so small a cell. At a charge of −1 the state that counts is that search's, with four unpaired electrons, and lies 2.79 eV below the state with no net spin from which the search began, which is part of its gain on relaxing. At a charge of −3 it found a state 2.46 eV lower, with a net moment of 4.0 μB, which isn't counted, since a carrier is in a band or a wide orbital there, which gains too much by exchange with itself in so small a cell.", "At a charge of 0 the defect was also relaxed from the structure and spin that it has in HSE06, which gave no clearly lower state that it holds tightly.", "With r²SCAN+rVV10, VASP also relaxed the states that are stable or nearly so in a larger supercell, of 100 atoms whose images lie 14.6 Å apart, and corrected them likewise. That changed their energies by +0.17 eV at 0. In that cell they and the perfect crystal were last relaxed with four k-points in place of one, which by itself changed their energies by up to 0.01 eV. DD-RSH-CAM wasn't run in that cell, and its energies at those charges are given the same changes. Any other charge takes the change of the nearest one that was repeated.", "As the Fermi level rises through the gap, the defect's charge goes from 0 to −1. (0/−1) lies 0.54 eV above the valence-band top and 0.07 eV below the conduction-band bottom. No positive state was found to be stable in the gap.", "Counting from the valence-band top, the study from r²SCAN+rVV10's energies, in HSE06's gap of 0.8 eV, has no level in the gap.", "In DD-RSH-CAM some of the charge is in a band at a charge of +3 and −2, so those are left out.", "The defect's own relaxation in DD-RSH-CAM gained 0.16 eV at +1, 0.11 eV at 0, 3.80 eV at −1 and 0.25 eV at −3.", "At a charge of +3 at least one starting structure didn't settle, or moved atoms too far out for this cell, and is left out. Where Cr has a partly filled d or f shell, its levels are less sure, since its starting structures and spins come from semilocal functionals, and a hybrid too can misplace such a shell.", "The level (0/−1) lies so near the conduction-band bottom that the charge −1 may not be stable."]}, "run_times": ["HSE06 single point, with a search for lower states, in our DFT code (50 atoms): 590 s on 8 vCPUs (Intel Xeon).", "HSE06 relaxation, with a search for lower states, in our DFT code, 14 runs (50 atoms): 341 to 6,108 s each on 8 vCPUs (AMD EPYC, Intel Xeon).", "HSE06 band edges of the host in our DFT code, 2 runs (10 atoms): 55 to 85 s each on 16 vCPUs (AMD EPYC, Intel Xeon).", "HSE06 relaxation of the host's own cell in our DFT code (10 atoms): 131 s on 8 vCPUs (Intel Xeon).", "DD-RSH-CAM single point, with a search for lower states, in our DFT code (50 atoms): 337 s on 8 vCPUs (AMD EPYC).", "DD-RSH-CAM relaxation, with a search for lower states, in our DFT code, 13 runs (50 atoms): 358 to 7,033 s each on 8 vCPUs (AMD EPYC, Intel Xeon).", "DD-RSH-CAM band edges of the host in our DFT code, 2 runs (10 atoms): 92 to 96 s each on 16 vCPUs (Intel Xeon).", "DD-RSH-CAM relaxation of the host's own cell in our DFT code (10 atoms): 118 s on 8 vCPUs (Intel Xeon).", "HSE06 single point of a reference in our DFT code, 2 runs (2 atoms): 29 to 54 s each on 8 vCPUs (AMD EPYC).", "r²SCAN+rVV10 single point, with a search for lower states, in our DFT code, 2 runs (50 atoms): 85 to 171 s each on 8 vCPUs (AMD EPYC, Intel Xeon).", "r²SCAN+rVV10 single point of a reference in our DFT code, 2 runs (2 atoms): 6 to 14 s each on 8 vCPUs (AMD EPYC, Intel Xeon)."]}